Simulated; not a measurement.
{"formula": "RbOH·H2O", "space_group": "Cmc2_1", "property": "point defect", "of": {"defect": "K on Rb's site"}, "method": {"name": "r²SCAN supercell at one k-point, searched from several starting structures in PBEsol, corrected for its size, and set against HSE06's band edges", "program": "VASP 6.6.1, with our DFT code for the band edges and the permittivity, and pydefect 0.10.1 for the correction"}, "notes": ["Charges from +2 to −2 were calculated, in a supercell of 72 atoms whose images lie 10.3 Å apart. There, at one mean-value k-point, away from Γ, VASP relaxed 16 defect structures with PBEsol, and then, with r²SCAN, the best at each charge that the defect held. A relaxation stops, often at its first step in the second functional, once it is predicted to gain under 4 meV more in the first or 8 meV in the second, and that gain is counted. One that runs out of steps may have up to 50 meV left. The size correction (after Kumagai and Oba) uses a static permittivity of 5.1 to 8.0 by axis.", "H₂ and O₂ are taken as no richer than at 1000 K and 1 bar, and all else is at 0 K.", "An electron that might trap itself beside it wasn't sought. Only the nearest neighbours are listed, so longer bonds may be left out. HSE06 often makes so wide a gap too narrow, by a few tenths of an eV or, in the widest, by over 2 eV, so levels may lie further from one edge or both than is given, and one just inside the true gap may be missed. The edges' error also passes into the formation energies of charged states, and of those with a shallow or localised carrier.", "The remaining notes are on the crystal's structure and ground state.", "The gap in r²SCAN is typically 20 to 30% too narrow, by our tests."], "caution": "Some of these results are doubtful; see the notes after them.", "values": {"host_band_gap_eV": 6.14, "stable_charges": [0], "transition_levels": [], "formation_energy_with_fermi_level_at_valence_band_top_eV": {"0": 0.04}, "formation_energy_with_fermi_level_in_mid_gap_eV": 0.04, "growth_for_these_energies": {"favours_the_defect": "most", "chemical_potentials_from_elements_at_0_K_eV": {"K": -1.54, "Rb": -1.48}, "in_equilibrium_with": ["solid KOH·H₂O from the Materials Project"]}}, "structure": {"cell": {"a": 4.225, "b": 10.909, "c": 5.973}, "sites": [["Rb", "4a", 0, 0.1526, 0], ["O", "4a", 0, 0.1592, 0.4905], ["O", "4a", 0, 0.4666, 0.1015], ["H", "4a", 0, 0.4892, 0.2582], ["H", "8b", 0.1914, 0.1088, 0.5355]], "relaxed_in": "r²SCAN", "starting_structure": "a calculated one from the Materials Project"}, "ground_state": {"method": "r²SCAN", "program": "our DFT code", "energy_above_hull_meV_per_atom": 0, "magnetic_order": "none"}, "notes_on_the_results": {"notes": ["Aligned by the mean electrostatic potential, HSE06's valence-band top lies 0.79 eV below r²SCAN's, and its conduction-band bottom 0.28 eV above r²SCAN's, whose gap is 5.07 eV with the supercell's settings. Unless it is said below, a deep level stays put while those edges move, so its depth changes by that edge's shift.", "At a charge of 0, it has 10 O at 2.83 to 3.47 Å and 12 H at 2.88 to 3.29 Å, where Rb had 12 H at 2.92 to 3.33 Å and 10 O at 2.93 to 3.48 Å. At a charge of +1 the defect has the localised hole. 89% of its orbital is on one O. The O's 2 bonds to H, of 1.02 Å, lengthen by 0.44 Å, its 4 bonds to Rb, of 2.93 to 3.41 Å, change by between −0.04 and +0.17 Å, and its bond to K, of 3.00 Å, lengthens by 0.02 Å. Two other bonds of 1.56 Å, each between one H and one O, shorten by 0.51 Å.", "The following capture's numbers are only for information, and aren't settled, since the energy of one of its two charges isn't. At a charge of +1 the defect can capture an electron from the conduction-band bottom, which frees 4.39 eV. The atoms then move, by 2.8 amu^½ Å in mass-weighted distance, and give 2.19 eV to phonons, so the emission peaks at 2.20 eV. Of that relaxation, 0.53 eV is the correction for the cell's size, mostly for the ions' polarisation beyond it. The motion and its forces are only those within the cell. By the forces that set off that motion, the phonons' mean energy is 123 meV, and so the Huang–Rhys factor is 18. That makes the band 1.22 eV wide at half its height in the cold, and 1.23 eV at 300 K. The two states' parabolas cross 0.55 eV up, which is the classical barrier to capture without light. Any error in HSE06's gap passes into these energies.", "A hole traps itself beside it by 1.75 eV, and in the perfect crystal by 1.61 eV, so the defect hardly binds it, and the energy and levels at a charge of +1 aren't counted.", "These numbers aren't settled, and are only for information. With the Fermi level at the valence-band top, the formation energy came out at −1.71 eV at a charge of +1. A localised carrier's energy is from an orbital of the distorted cell without it, and moves with its band edge from r²SCAN to HSE06. Counted from the valence-band top, the runs put the level (+1/0) at 1.75 eV.", "Another form of this crystal is 1 meV per atom lower, so this one may be unstable to a distortion that this supercell can't hold."], "on_the_method": {"known_error": "This sort of defect wasn't checked systematically, but donors' levels deeper than 0.1 eV were 0.4 eV from measured ones on average, and anion vacancies' 0.6 eV; formation energies were 0.5 eV off for Schottky and Frenkel pairs, nearly all in halides, and a like calculation of neutral oxygen vacancies was 0.8 eV off."}}, "run_times": {"this_property": ["Our DFT code, r²SCAN single point (12 atoms, 80 k-points): 7 s on 4 vCPUs (Intel Xeon).", "Our DFT code, HSE06 single point with band energies (12 atoms, 48 k-points, bands at 1 k-point): 20 s on 16 vCPUs (Intel Xeon).", "Our DFT code, r²SCAN single point with band energies (12 atoms, 144 k-points, bands at 4 k-points): 13 s on 4 vCPUs (Intel Xeon).", "Our DFT code, r²SCAN DFPT Γ-point phonons, permittivity and Born charges with their ground state (12 atoms, 80 k-points, further k-points of its own for the field's response): 17 s on 16 vCPUs (AMD EPYC).", "pydefect, finite-size charge corrections, 22 runs: 1 to 5 s each on 4 vCPUs (AMD EPYC), summing to 61 s.", "Its runs, timed or not, include those on the perfect crystal, and any on an element, but not those behind its hull of competing phases."]}}